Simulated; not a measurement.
{"formula": "LaPtGa2Al", "space_group": "Imm2", "property": "relaxed structure and formation energy", "method": {"name": "r²SCAN", "program": "dft", "known_error": "On alloys and other crystals with few anions or none in our tests, it missed measured formation enthalpies by 0.05 eV per atom and volumes by 1.5% on average. Its competing phases and elements may have used any of our builds. Put on one zero, their energies agreed within 0.13 meV per atom in nine of ten, but about one magnetic run in fifty ended in another state."}, "notes": ["A learned potential took the relaxation's first steps, and DFT finished it. No distortion of lower symmetry was looked for, except any that an order of spins or orbitals brings, so the crystal may be unstable against one.", "The values with spin–orbit coupling rest on a further run, with no atom moved. All the others leave it out.", "The hull is built from a list of measured and predicted phases of these elements, in the same method. Most of those were relaxed by a learned potential and then loosely by DFT, which in a few left the potential's cell as it was.", "In our tests the cohesive energies of 22 transition metals missed by 0.4 eV per atom on average, and a compound carries its elements' errors in proportion.", "The states at the Fermi level are averaged over about 0.1 eV.", "A label such as Ga1 counts that element's sites, in the structure's order.", "The formation energy is relative to double hcp La, fcc Pt, α-Ga and fcc Al.", "Our list of phases has no other structure of this formula, so none was compared."], "values": {"formation_energy_eV_per_atom": -0.947, "energy_above_hull_meV_per_atom": 20, "cohesive_energy_eV_per_atom": 4.72, "band_gap_eV": 0.0, "states_at_fermi_level_per_eV_per_atom": 0.46, "unenhanced_sommerfeld_coefficient_mJ_per_K2_per_mol_of_atoms": 1.07, "density_g_per_cm3": 8.29, "volume_Å3_per_atom": 20.04, "magnetic_order": "none", "formation_energy_with_spin_orbit_eV_per_atom": -0.941, "band_gap_with_spin_orbit_eV": 0.0, "states_at_fermi_level_with_spin_orbit_per_eV_per_atom": 0.45, "dimensions_of_bonding": 3, "is_polar": true, "nearest_neighbours_Å": {"Pt–Al": 2.48, "Pt–Ga": 2.5, "La–Ga": 3.21}, "neighbours": {"La": "8 Ga (4 at 3.21, 2 at 3.38 and 2 at 3.51 Å), 4 Al (2 at 3.38 and 2 at 3.51 Å) and 4 Pt at 3.41 Å", "Pt": "2 Al at 2.48 Å, 3 Ga (1 at 2.50 and 2 at 2.52 Å) and 4 La at 3.41 Å", "Ga1": "1 Pt at 2.50 Å, 2 Ga at 2.68 Å, 2 Al at 2.72 Å and 4 La at 3.21 Å", "Ga2": "2 Pt at 2.52 Å, 2 Ga at 2.68 Å, 4 Al at 3.06 Å and 4 La (2 at 3.38 and 2 at 3.51 Å) [distorted cuboctahedron]", "Al": "2 Pt at 2.48 Å, 6 Ga (2 at 2.72 and 4 at 3.06 Å) and 4 La (2 at 3.38 and 2 at 3.51 Å) [distorted cuboctahedron]"}, "lowest_mixture_of_other_formulas": [{"formula": "LaPtGa3", "space_group": "Cmcm", "share_of_atoms": 0.4, "formation_energy_eV_per_atom": -0.922, "structure_is_by_analogy": true}, {"formula": "LaPt3Al5", "space_group": "Pnma", "share_of_atoms": 0.36, "formation_energy_eV_per_atom": -1.117, "structure_is_by_analogy": true}, {"formula": "LaGa2", "space_group": "P6/mmm", "share_of_atoms": 0.24, "formation_energy_eV_per_atom": -0.819, "structure_is_from": "the Materials Project"}], "energy_above_that_mixture_meV_per_atom": 20}, "structure": {"cell": {"a": 4.287, "b": 4.359, "c": 10.728}, "sites": [["La", "2a", 0, 0, 0], ["Pt", "2a", 0, 0, 0.3589], ["Ga", "2a", 0, 0, 0.5919], ["Ga", "2b", 0, 0.5, 0.2413], ["Al", "2b", 0, 0.5, 0.7434]], "relaxed_in": "r²SCAN", "before_relaxation": {"source": "a calculated one from the Alexandria database", "space_group": "Imm2", "cell": {"a": 4.3, "b": 4.39, "c": 10.773}, "sites": [["La", "2a", 0, 0, 0], ["Pt", "2a", 0, 0, 0.3562], ["Ga", "2a", 0, 0, 0.5889], ["Ga", "2b", 0, 0.5, 0.2386], ["Al", "2b", 0, 0.5, 0.7396]]}}, "notes_on_the_results": {"notes": ["No lower state came from starting with parallel or opposed spins."]}, "run_times": {"relaxation_and_ground_state": ["The learned potential PET-MAD, first guess at the structure, which DFT may not use (5 atoms): 16 s on 4 vCPUs (AMD EPYC).", "r²SCAN single point, 9 runs: from 9 s (5 atoms, 320 k-points, light settings) to 28 s (10 atoms, 160 k-points, spin-polarised, light settings) on 4 vCPUs (AMD EPYC), summing to 2.1 min.", "r²SCAN single point, 3 runs (10 atoms, spin-polarised, light settings): from 14 s (256 k-points) to 17 s (216 k-points) on 16 vCPUs (AMD EPYC), summing to 47 s.", "r²SCAN relaxation (5 atoms, 432 k-points, 5 steps): 19 s on 4 vCPUs (AMD EPYC).", "r²SCAN single point with band energies (5 atoms, 480 k-points, bands at 348 k-points): 22 s on 4 vCPUs (AMD EPYC).", "r²SCAN single point with density of states (5 atoms, 243 k-points, 1,944-point k-mesh for the density of states): 18 s on 4 vCPUs (AMD EPYC).", "r²SCAN+SOC single point with density of states (5 atoms, 243 k-points, 1,944-point k-mesh for the density of states): 25 s on 16 vCPUs (AMD EPYC).", "Together these used 32 vCPU-minutes."]}}